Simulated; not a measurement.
{"formula": "BN", "crystal": "cubic BN", "space_group": "F-43m", "property": "how much a point defect lowers the lattice thermal conductivity", "of": {"defect": "La on B's site", "site": "4a (0, 0, 0)", "charge": 2, "unpaired_electrons": 0, "guest's_distance_from_that_site_in_r²SCAN_Å": 0.32, "masses_amu": {"La": 138.9, "B": 10.8}, "1e20_per_cm3_as_percent_of_the_atoms": 0.059}, "series": ["Defects on B's site in cubic BN, at a charge of +2, as scatterers of heat", "La on B's site in cubic BN, at each charge, as a scatterer of heat", "La on B's site in different crystals, at a charge of +2, as a scatterer of heat"], "method": {"programs": "VASP 6.6.1 for the forces, phono3py 4.13 for three-phonon scattering and the Boltzmann equation, FourPhonon 1.3 for four-phonon scattering, and our own scripts for the sum over the three lowest branches, isotope scattering (by Tamura's formula), relaxations, force constants and T-matrix", "steps": ["The defect's spin and starting structure were taken from a separate search of ours in VASP, among several structures. By that search's energies in r²SCAN, set against HSE06's band edges, this is its stable charge for Fermi levels from 0 to 0.58 eV above the valence-band top, in a gap of 5.79 eV.", "It was relaxed in r²SCAN in supercells of 64 and 216 sites, and from r²SCAN's structure in HSE06 and in PBEsol in 64, each at that method's own lattice constants, in a uniform background charge. Since one k-point can distort a defect in the small supercell, r²SCAN relaxed it there with 4 symmetric ones, and the force that one alone then leaves was taken out of the other two methods' relaxations. Its distances and stretching constants are given for the large supercell in r²SCAN, and for the small one in the other two.", "In each of those, force constants were calculated for the guest and its first neighbours, and for any far-moved or spin-bearing atoms and their neighbours, by moves of ±0.02 Å, with symmetry used for equivalent atoms. HSE06 and PBEsol take the change from the small supercell to the large one from r²SCAN. Further out, to about 7 Å, the change in the force constants comes from the defect's strain and the pure crystal's third-order constants.", "Each phonon's rate of scattering is the T-matrix's, which holds to all orders for one defect in an endless crystal (after Mingo and others, 2010). It's averaged over the defect's orientations, multiplied by the concentration, and added to the phonon's other rates. A rate that is given for a frequency is a weighted mean over the phonons within about 12% of it, each scaled to it as the fourth power (or within about 20% and as the square, for the pure crystal's). So near a sharp resonance it can be far from the rate at that very frequency. Mass and bonds interfere, so their separate parts don't add up to the whole. A resonance here is a frequency at which one scattering channel's phase shift rises through an odd multiple of π/2, where that channel scatters as strongly as it can. It may be sharp or very broad, and is counted only if the shift goes on by at least 0.1π before it falls back. The shifts are found with the crystal's spectrum smoothed over about 0.2% of its highest frequency, so a resonance that needs a sharper feature of that spectrum, such as a flat band's edge, isn't counted. In 200 tests on coarser grids of frequencies and wavevectors, 96% gave the same result within 3%. In the others the lowest resonance moved by up to 60%, or was found on only one grid.", "The pure crystal was relaxed in each method, at 0 K and with no thermal expansion. HSE06's was relaxed in r²SCAN with the hybrid's change in the forces and stress added, as found in a supercell of 64 atoms.", "Its harmonic force constants come from moving each atom by ±0.02 Å, in r²SCAN in a supercell of 216 atoms. HSE06's and PBEsol's are those, plus the method's own difference from r²SCAN in 64 atoms. Each supercell has one k-point, away from Γ, and a cutoff of 420 eV. The dipoles' long-range part has VASP's Born charges in PBEsol, and the electronic permittivity in r²SCAN from our DFT code. It's multiplied by 0.97 in HSE06 and 0.83 in PBEsol, as fitted to their distant force constants.", "Its third- and fourth-order constants were fitted to the forces in small, randomly shaken supercells, in r²SCAN and in PBEsol. HSE06 has no fit of its own. It takes r²SCAN's, with the third order multiplied by 1.06, the ratio of the two methods' cubic forces in one shaken supercell.", "The conductivity is the lattice's alone, with three-phonon, four-phonon and natural isotope scattering, and is a mean over directions unless one is named. Relaxation times were summed over a mesh of 29,791 wavevectors, except in the three lowest branches, which our own script summed over 6,000 distinct ones that crowd towards Γ. There the three- and four-phonon rates are interpolated, with the three-phonon ones near Γ calculated on meshes two and four times as fine. For longer waves than were calculated, both are taken to fall as the square of the frequency. What the full solution of the Boltzmann equation adds to the relaxation times' result was taken from a mesh of 9,261 wavevectors, and the tunnelling between branches was added."], "known_error": "This method missed our pass mark against measurements at 300 K. For 11 impurities that give few free carriers, r²SCAN's added thermal resistivity is typically off by a factor of 1.6, either way, where the mark was 1.5. The worst three are off by 2.5 to 3, and the conductivity itself typically by 22%. Of 21 pairs of their samples that differ clearly, 15 are in the right order. A twelfth impurity gave no result. It's much worse for dopants that give free carriers. For five in Si, 3C-SiC and GaN, the measured added resistivity is typically four times r²SCAN's, and can be far more, probably because the carriers' own scattering is left out. So these values aren't those of a crystal with that many free carriers. The change in the force constants is cut off beyond the nearest atoms, in every method alike. Against r²SCAN's own forces for a frozen sound wave, on ten dopants, that put the bonds' part of the scattering off by about 10% in the middle of the acoustic band, and by a typical factor of 1.5 (2.7 at worst) at the lowest frequencies tested, either way. Against published calculations of 12 defects, r²SCAN's added resistivity is within 40% for nine. For three shallow dopants it's about two to four times smaller than theirs, which we haven't explained."}, "results": {"r²SCAN": {"mean_conductivity_at_300_K_without_free_carriers_W_per_m_K": {"pure": 788, "1e17 per cm³": 781, "1e18 per cm³": 741, "1e19 per cm³": 575, "1e20 per cm³": 239, "1e21 per cm³": 56.6}, "defects_per_cm3_that_lower_it_by": {"a tenth": 2.1e+18, "half": 3.5e+19}, "with_1e20_defects_per_cm3": {"fall_at_300_K_percent": 70, "added_thermal_resistivity_at_300_K_m_K_per_kW": 2.9, "conductivity_at_300_K_with_part_of_the_scattering_W_per_m_K": {"the change of mass alone": 317, "the change of the bonds alone": 347}, "other_conductivities_W_per_m_K": {"at 200 K": {"pure": 1530, "with_defects": 289}, "at 400 K": {"pure": 588, "with_defects": 226}, "at 600 K": {"pure": 414, "with_defects": 202}, "with boundaries that limit free paths to 20 nm, at 300 K": {"pure": 67.5, "with_defects": 51.2}, "with boundaries that limit free paths to 100 nm, at 300 K": {"pure": 216, "with_defects": 113}, "with boundaries that limit free paths to 1000 nm, at 300 K": {"pure": 535, "with_defects": 176}}, "below_which_half_of_the_heat_is_carried_by_relaxation_times_at_300_K": {"frequency_THz": {"pure": 11}, "free_path_nm": {"pure": 270}}, "mean_scattering_rates_of_phonons_at_300_K_per_ns": {"3 THz": {"by_the_defects": 6.5, "by_their_mass_alone": 4.1, "by_their_bonds_alone": 0.32, "in_the_pure_crystal": 5.4}, "4 THz": {"by_the_defects": 98, "by_their_mass_alone": 24, "by_their_bonds_alone": 1.1, "in_the_pure_crystal": 9.0}, "6 THz": {"by_the_defects": 450, "by_their_mass_alone": 1000, "by_their_bonds_alone": 6.2, "in_the_pure_crystal": 19}, "8 THz": {"by_the_defects": 91, "by_their_mass_alone": 180, "by_their_bonds_alone": 25, "in_the_pure_crystal": 27}, "12 THz": {"by_the_defects": 91, "by_their_mass_alone": 61, "by_their_bonds_alone": 210, "in_the_pure_crystal": 39}, "16 THz": {"by_the_defects": 150, "by_their_mass_alone": 56, "by_their_bonds_alone": 170, "in_the_pure_crystal": 69}}}, "lowest_resonance": {"frequency_THz": 4.7}, "the_guest's_neighbours": [{"to": "1 N", "distance_Å": 1.91, "stretching_constant_eV_per_Å2": 24.0}, {"to": "3 N", "distance_Å": 2.06, "stretching_constant_eV_per_Å2": 19.3}], "B's_neighbours_in_the_pure_crystal": [{"to": "4 N", "distance_Å": 1.56, "stretching_constant_eV_per_Å2": 9.3}], "principal_stiffnesses_against_moving_that_atom_alone_eV_per_Å2": {"La": [31.4, 31.4, 64.3], "B in the pure crystal": [33.1, 33.1, 33.1]}}, "HSE06": {"mean_conductivity_at_300_K_without_free_carriers_W_per_m_K": {"pure": 879, "1e17 per cm³": 871, "1e18 per cm³": 823, "1e19 per cm³": 629, "1e20 per cm³": 258, "1e21 per cm³": 62.5}, "defects_per_cm3_that_lower_it_by": {"a tenth": 1.9e+18, "half": 3.3e+19}, "with_1e20_defects_per_cm3": {"fall_at_300_K_percent": 71, "added_thermal_resistivity_at_300_K_m_K_per_kW": 2.7, "conductivity_at_300_K_with_part_of_the_scattering_W_per_m_K": {"the change of mass alone": 336, "the change of the bonds alone": 397}, "other_conductivities_W_per_m_K": {"at 200 K": {"pure": 1720, "with_defects": 315}, "at 400 K": {"pure": 651, "with_defects": 244}, "at 600 K": {"pure": 460, "with_defects": 220}, "with boundaries that limit free paths to 20 nm, at 300 K": {"pure": 69.4, "with_defects": 52.8}, "with boundaries that limit free paths to 100 nm, at 300 K": {"pure": 226, "with_defects": 118}, "with boundaries that limit free paths to 1000 nm, at 300 K": {"pure": 579, "with_defects": 185}}, "below_which_half_of_the_heat_is_carried_by_relaxation_times_at_300_K": {"frequency_THz": {"pure": 11}, "free_path_nm": {"pure": 310}}, "mean_scattering_rates_of_phonons_at_300_K_per_ns": {"3 THz": {"by_the_defects": 6.0, "by_their_mass_alone": 3.8, "by_their_bonds_alone": 0.25, "in_the_pure_crystal": 4.7}, "4 THz": {"by_the_defects": 90, "by_their_mass_alone": 21, "by_their_bonds_alone": 0.81, "in_the_pure_crystal": 8.4}, "6 THz": {"by_the_defects": 400, "by_their_mass_alone": 990, "by_their_bonds_alone": 4.7, "in_the_pure_crystal": 16}, "8 THz": {"by_the_defects": 100, "by_their_mass_alone": 200, "by_their_bonds_alone": 19, "in_the_pure_crystal": 23}, "12 THz": {"by_the_defects": 89, "by_their_mass_alone": 64, "by_their_bonds_alone": 180, "in_the_pure_crystal": 35}, "16 THz": {"by_the_defects": 150, "by_their_mass_alone": 57, "by_their_bonds_alone": 170, "in_the_pure_crystal": 65}}}, "lowest_resonance": {"frequency_THz": 4.7}, "the_guest's_neighbours": [{"to": "1 N", "distance_Å": 1.87, "stretching_constant_eV_per_Å2": 28.1}, {"to": "3 N", "distance_Å": 2.03, "stretching_constant_eV_per_Å2": 21.1}], "B's_neighbours_in_the_pure_crystal": [{"to": "4 N", "distance_Å": 1.56, "stretching_constant_eV_per_Å2": 10.5}], "principal_stiffnesses_against_moving_that_atom_alone_eV_per_Å2": {"La": [31.4, 31.4, 69.3], "B in the pure crystal": [34.8, 34.8, 34.8]}}, "PBEsol": {"mean_conductivity_at_300_K_without_free_carriers_W_per_m_K": {"pure": 844, "1e17 per cm³": 836, "1e18 per cm³": 792, "1e19 per cm³": 614, "1e20 per cm³": 256, "1e21 per cm³": 61.6}, "defects_per_cm3_that_lower_it_by": {"a tenth": 2e+18, "half": 3.5e+19}, "with_1e20_defects_per_cm3": {"fall_at_300_K_percent": 70, "added_thermal_resistivity_at_300_K_m_K_per_kW": 2.7, "conductivity_at_300_K_with_part_of_the_scattering_W_per_m_K": {"the change of mass alone": 327, "the change of the bonds alone": 372}, "other_conductivities_W_per_m_K": {"at 200 K": {"pure": 1640, "with_defects": 310}, "at 400 K": {"pure": 626, "with_defects": 241}, "at 600 K": {"pure": 436, "with_defects": 214}, "with boundaries that limit free paths to 20 nm, at 300 K": {"pure": 69.5, "with_defects": 53.1}, "with boundaries that limit free paths to 100 nm, at 300 K": {"pure": 225, "with_defects": 119}, "with boundaries that limit free paths to 1000 nm, at 300 K": {"pure": 566, "with_defects": 187}}, "below_which_half_of_the_heat_is_carried_by_relaxation_times_at_300_K": {"frequency_THz": {"pure": 11}, "free_path_nm": {"pure": 290}}, "mean_scattering_rates_of_phonons_at_300_K_per_ns": {"3 THz": {"by_the_defects": 7.2, "by_their_mass_alone": 4.3, "by_their_bonds_alone": 0.31, "in_the_pure_crystal": 5.2}, "4 THz": {"by_the_defects": 130, "by_their_mass_alone": 26, "by_their_bonds_alone": 1.0, "in_the_pure_crystal": 9.2}, "6 THz": {"by_the_defects": 410, "by_their_mass_alone": 1000, "by_their_bonds_alone": 6.3, "in_the_pure_crystal": 17}, "8 THz": {"by_the_defects": 82, "by_their_mass_alone": 170, "by_their_bonds_alone": 27, "in_the_pure_crystal": 23}, "12 THz": {"by_the_defects": 92, "by_their_mass_alone": 60, "by_their_bonds_alone": 210, "in_the_pure_crystal": 37}, "16 THz": {"by_the_defects": 140, "by_their_mass_alone": 59, "by_their_bonds_alone": 160, "in_the_pure_crystal": 69}}}, "lowest_resonance": {"frequency_THz": 4.7}, "the_guest's_neighbours": [{"to": "1 N", "distance_Å": 1.89, "stretching_constant_eV_per_Å2": 25.8}, {"to": "3 N", "distance_Å": 2.04, "stretching_constant_eV_per_Å2": 20.2}], "B's_neighbours_in_the_pure_crystal": [{"to": "4 N", "distance_Å": 1.56, "stretching_constant_eV_per_Å2": 10.0}], "principal_stiffnesses_against_moving_that_atom_alone_eV_per_Å2": {"La": [30.5, 30.5, 62.0], "B in the pure crystal": [33.0, 33.0, 33.0]}}}, "agreement": "At 300 K, 1e20 of these defects per cm³ lower the mean conductivity by 70% in r²SCAN, 71% in HSE06 and 70% in PBEsol. So the methods agree closely on the added resistivity, whose largest value is 1.07 times the smallest. Beside that of the B that it replaces, the guest's mean stiffness is 28% higher in r²SCAN, 26% higher in HSE06 and 24% higher in PBEsol. In every method the changes of mass and of the bonds scatter about equally. The lowest resonance is at 4.7 THz in r²SCAN, 4.7 THz in HSE06 and 4.7 THz in PBEsol.", "structure": {"host": {"cell_in_Å": {"r²SCAN": {"a": 3.613}, "HSE06": {"a": 3.597}, "PBEsol": {"a": 3.607}}, "sites_in_r²SCAN": [["B", "4a", 0.0, 0.0, 0.0], ["N", "4c", 0.25, 0.25, 0.25]], "starting_structure": "a measured one from the Crystallography Open Database"}, "the_guest's_place_in_r²SCAN_as_fractions_of_the_cell": [0.051, 0.051, 0.051], "nearby_atoms_in_r²SCAN_in_Å_from_the_guest_with_x_along_a_and_y_in_the_plane_of_a_and_b": [["La", 0.0, 0.0, 0.0], ["N", 1.1, 1.1, 1.1], ["N", -1.33, -1.33, 0.84], ["N", -1.33, 0.83, -1.33], ["N", 0.83, -1.33, -1.33], ["B", 1.77, 1.77, -0.13], ["B", 1.77, -0.14, 1.77], ["B", -0.14, 1.77, 1.77], ["B", -0.22, 1.65, -2.07], ["B", -0.22, -2.07, 1.66], ["B", 1.65, -2.07, -0.22], ["B", 1.65, -0.22, -2.07], ["B", -2.07, 1.65, -0.22], ["B", -2.07, -0.22, 1.66]]}, "notes": {"on all the methods": ["These values are for this defect alone, spread at random, with no clusters or precipitates. The higher concentrations may be far more than the crystal can dissolve.", "A charged defect comes with free carriers or with other defects that balance its charge, and their own scattering is left out, as is any heat that carriers conduct. For a shallow dopant, the free carriers can scatter more than the dopant does.", "The charge's pull on the ions is included only within the supercell. In 16 tests in r²SCAN, carrying it on to 11 Å by Coulomb's law typically raised the added resistivity by about 10% (from −4 to +21%), so it's probably a little low here, unless other charges screen that pull. The rates at the lowest frequencies typically rose by half, and at most nearly threefold, while some others fell. In 56 more tests it moved the lowest resonance by over 10% in about a tenth, and at most by a factor of two.", "Spin–orbit coupling is left out.", "In r²SCAN, the added resistivity at 1e20 per cm³ changes by 1.9% without the finest mesh of wavevectors, by relaxation times.", "In the small supercell, one k-point leaves a force of up to 0.44 eV/Å in r²SCAN on the structure that was relaxed with several. So the defect feels its periodic images strongly there, and the other methods' differences from r²SCAN are less sure.", "The pure crystal's own force constants and scattering rates were calculated once beforehand, in 86 core-hours, which the runs below leave out.", "VASP prints its BRMIX warning once in a charged cell's first, rough run, since that starts from neutral atoms' density. That one is harmless."]}, "run_times": ["r²SCAN relaxation in VASP (64 atoms): 293 s on 32 vCPUs (AMD EPYC).", "r²SCAN relaxation in VASP, 2 runs (64 to 216 atoms): 48 to 953 s each on 16 vCPUs (AMD EPYC, Intel Xeon).", "r²SCAN force constants in VASP, 4 runs (64 to 216 atoms): 1,136 to 2,419 s each on 16 vCPUs (AMD EPYC, Intel Xeon).", "the change in the force constants, and the supercell's stability, 4 runs: 1 to 3 s each on 4 vCPUs (AMD EPYC, Intel Xeon).", "the T-matrix, and the Boltzmann equation in phono3py, 3 runs: 271 to 320 s each on 16 vCPUs (Intel Xeon).", "the scattering's phase shifts, for any resonances, 3 runs: 73 to 95 s each on 16 vCPUs (AMD EPYC).", "HSE06 relaxation in VASP (64 atoms): 251 s on 16 vCPUs (AMD EPYC).", "HSE06 force constants in VASP (64 atoms): 2,055 s on 16 vCPUs (Intel Xeon).", "PBEsol relaxation in VASP (64 atoms): 48 s on 16 vCPUs (AMD EPYC).", "PBEsol force constants in VASP (64 atoms): 400 s on 16 vCPUs (AMD EPYC)."]}